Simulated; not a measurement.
{"formula": "YThPt6", "space_group": "P4/mmm", "property": "electric field gradients and quadrupole couplings", "method": {"name": "r²SCAN", "program": "dft", "known_error": "These runs use's own PAW data, which differ from the ground state's."}, "notes": ["The gradients are for atoms at rest. Vzz is the tensor's principal value of largest size. A coupling is the size of eQVzz/h, for the isotope's tabulated quadrupole moment Q (Stone, IAEA, INDC(NDS)-0833, 2021). A site's number counts its element's sites in the structure's order.", "Spin–orbit coupling is left out, which can move the gradients at and beside Th and Pt. In our tests it moved some heavy elements' by next to nothing, and Bi's in Bi₂Se₃ by over half."], "caution": "Some of these results are doubtful; see the notes after them.", "values": {"sites": {"Y": {"Vzz_1e21_V_per_m2": -0.22, "asymmetry": 0.0}, "Th": {"Vzz_1e21_V_per_m2": 0.47, "asymmetry": 0.0, "isotope": "229Th", "quadrupole_coupling_size_MHz": 35.4, "highest_NQR_line_MHz": 10.6}, "Pt1": {"Vzz_1e21_V_per_m2": -10.2, "asymmetry": 0.0, "Vzz_axis": "along c"}, "Pt2": {"Vzz_1e21_V_per_m2": -17.0, "asymmetry": 0.0, "Vzz_axis": "along c"}, "Pt3": {"Vzz_1e21_V_per_m2": -14.1, "asymmetry": 0.01, "Vzz_axis": "at right angles to c"}}}, "structure": {"cell": {"a": 4.164, "c": 8.276}, "sites": [["Y", "1a", 0, 0, 0], ["Th", "1b", 0, 0, 0.5], ["Pt", "1c", 0.5, 0.5, 0], ["Pt", "1d", 0.5, 0.5, 0.5], ["Pt", "4i", 0, 0.5, 0.2457]], "relaxed_in": "r²SCAN", "starting_structure": "a calculated one from the Alexandria database"}, "ground_state": {"method": "r²SCAN", "program": "dft", "energy_above_hull_meV_per_atom": 0, "magnetic_order": "none"}, "notes_on_the_results": {"notes": ["By Löwdin's projections in the DFT code, Pt1's d orbitals hold 9.05 electrons, and dxy + dx²−y² − (dxz + dyz)/2 − dz² is +0.04, with z along the axis of Vzz; Pt2's d orbitals hold 8.95 electrons, and dxy + dx²−y² − (dxz + dyz)/2 − dz² is −0.03, with z along the axis of Vzz; Pt3's d orbitals hold 9.01 electrons, and dxy + dx²−y² − (dxz + dyz)/2 − dz² is 0.00, with z along the axis of Vzz. These counts move charge from anions to cations, so they compare only between sites with like neighbours, and to about 0.03 electron. A positive imbalance makes Vzz more positive, but uneven p orbitals, which aren't counted, often outweigh it.", "The gradient at Pt1, Pt2 and Pt3 is what is left of large parts that cancel.", "At Y and Th, a coarser mesh of k-points may change the gradient by up to a quarter, or by 0.04 × 10²¹ V/m² where it is small.", "We haven't compared a gradient at Th, Pt1, Pt2 and Pt3 with measurement, so the known error doesn't cover it."]}, "run_times": {"this_property": ["r²SCAN single point with electric field gradients (8 atoms, 2,744 k-points): 66 s on 4 vCPUs (Intel Xeon).", "r²SCAN single point with electric field gradients on a coarser k-mesh as a check (8 atoms, 1,280 k-points): 24 s on 4 vCPUs (Intel Xeon).", "r²SCAN single point (8 atoms, 576 k-points): 29 s on 4 vCPUs (Intel Xeon).", "Together these used 7.9 vCPU-minutes."]}}